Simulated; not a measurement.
{"formula": "FrCrF4", "space_group": "P-62m", "property": "electric field gradients and quadrupole couplings", "method": {"name": "r²SCAN+U (U = 1 eV on Cr)", "program": "dft", "known_error": "In our tests on 74 crystals, none a known magnet or with a U, 83 quadrupole couplings lay typically 10% from the measured ones, but small ones can be far off, and in four salts with nearly degenerate d orbitals Fe's Mössbauer splittings were mostly 1.6 to 3 times too large."}, "notes": ["The gradients are for atoms at rest. Vzz is the tensor's principal value of largest size. A coupling is the size of eQVzz/h, for the isotope's tabulated quadrupole moment Q (Stone, IAEA, INDC(NDS)-0833, 2021). A site's number counts its element's sites in the structure's order.", "We haven't compared a gradient at Fr with measurement, so the known error doesn't cover it.", "The values leave out spin–orbit coupling.", "The remaining notes are on the crystal's structure and ground state.", "Nearly all the compounds of Fr from which the hull is built are copies of like elements' compounds, so a missing competing phase is likelier than usual.", "In our tests on five chlorides and bromides, the gap in r²SCAN with a U was up to 1.5 eV too narrow. We have tested no fluoride, whose gap may be several eV too narrow.", "r²SCAN+U can choose the wrong magnetic order, or give one to a crystal that really has none."], "structure": {"cell": {"a": 9.781, "c": 3.899}, "sites": [["Fr", "3f", 0.4278, 0, 0], ["Cr", "3g", 0.7784, 0, 0.5], ["F", "3f", 0.782, 0, 0], ["F", "3g", 0.1642, 0, 0.5], ["F", "6k", 0.1586, 0.7265, 0.5]], "relaxed_in": "r²SCAN+U (U = 1 eV on Cr)", "starting_structure": "a guess, made by putting other elements into another crystal's structure, with its cell estimated from like compounds, by learned potentials and a fit to DFT's volumes"}, "values": {"sites": {"Fr": {"Vzz_1e21_V_per_m2": -9.89, "asymmetry": 0.35}, "Cr": {"Vzz_1e21_V_per_m2": 4.11, "asymmetry": 0.01, "Vzz_axis": "along c (towards a neighbouring F)", "isotope": "53Cr", "quadrupole_coupling_size_MHz": 14.9, "highest_NQR_line_MHz": 7.45}, "F1": {"Vzz_1e21_V_per_m2": 13.8, "asymmetry": 0.02}, "F2": {"Vzz_1e21_V_per_m2": 11.0, "asymmetry": 0.19}, "F3": {"Vzz_1e21_V_per_m2": 9.06, "asymmetry": 0.02}}}, "ground_state": {"method": "r²SCAN+U", "program": "dft", "energy_above_hull_meV_per_atom": 0, "magnetic_order": "antiferromagnetic"}, "notes_on_the_results": {"notes": ["By Löwdin's projections, Cr's d orbitals hold 4.05 electrons, and dxy + dx²−y² − (dxz + dyz)/2 − dz² is +0.07, with z along the axis of Vzz. These counts move charge from anions to cations, so they compare only between sites with like neighbours, and to about 0.03 electron. A positive imbalance makes Vzz more positive, but uneven p orbitals, which aren't counted, often outweigh it.", "The gradients are those of the magnetic state, whose order, uneven filling of the orbitals or slight distortion can give a site a gradient or an asymmetry that the structure's symmetry forbids. Where it makes a site's atoms differ, the largest is given. Vzz runs from −9.89 to −9.60 at Fr. An NQR line leaves out the hyperfine field of that order, which would split it."]}, "run_times": {"this_property": ["r²SCAN+U single point with electric field gradients (36 atoms, 80 k-points, spin-polarised): 1.8 min on 16 vCPUs (Intel Xeon).", "r²SCAN+U single point (36 atoms, 80 k-points, spin-polarised): 56 s on 16 vCPUs (AMD EPYC).", "Together these used 43 vCPU-minutes."]}}